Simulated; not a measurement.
{"formula": "AlCrF6", "space_group": "Fm-3m", "property": "effective masses", "method": {"name": "r²SCAN+U without spin–orbit coupling or phonons, as the bare bands' conductivity masses, averaged over each edge's carriers at 300 K", "program": "The DFT code and BoltzTraP2 26.3.1"}, "notes": ["The distance to the next band is the least at one k-point, among the states within 0.1 eV of the edge.", "The masses are averaged over magnetic domains.", "The moments are held in their order, which a real crystal may have lost at 300 K. Another order, even of nearly the same energy, can halve or double a heavy mass.", "These masses can depend strongly on the U, and with the same U two codes differed by a quarter in one of our tests. Real carriers in such a crystal may hop as small polarons, which are left out.", "The remaining notes are on the crystal's structure and ground state.", "In our tests on five chlorides and bromides, the gap in r²SCAN with a U was up to 1.5 eV too narrow. We have tested no fluoride, whose gap may be several eV too narrow.", "r²SCAN+U can choose the wrong magnetic order, or give one to a crystal that really has none."], "caution": "Some of these results are doubtful; see the notes after them.", "values": {"electron_mass_mₑ": 2.5, "electron_density_of_states_mass_mₑ": 2.7, "effective_density_of_conduction_states_at_300_K_per_cm3": 1.1e+20, "distance_to_the_next_conduction_band_of_its_spin_eV": 0.23, "hole_mass_mₑ": 4.2, "hole_density_of_states_mass_mₑ": 6.2, "effective_density_of_valence_states_at_300_K_per_cm3": 3.9e+20, "distance_to_the_next_valence_band_of_its_spin_eV": 0.13}, "structure": {"cell": {"a": 7.405}, "sites": [["Al", "4a", 0, 0, 0], ["Cr", "4b", 0.5, 0.5, 0.5], ["F", "24e", 0.243, 0, 0]], "relaxed_in": "r²SCAN+U (U = 1 eV on Cr)", "starting_structure": "a calculated one, made by putting other elements into a structure from the Materials Project or the Crystallography Open Database and relaxing it with the learned potential PET-OMat"}, "ground_state": {"method": "r²SCAN+U", "program": "dft", "energy_above_hull_meV_per_atom": 28, "magnetic_order": "antiferromagnetic"}, "notes_on_the_results": {"notes": ["The magnetic cell is twice as large as the crystal's primitive cell. That folds the bands, so the next band can be the same one, brought from another wavevector.", "The remaining notes are on the crystal's structure and ground state.", "Another structure of this formula, one from Alexandria in space group R-3, lies 22 meV per atom below the crystal."], "on_the_method": {"known_error": "We have no test on magnets or on bands as narrow as its holes', whose masses depend strongly on the functional and the U, and whose real carriers often hop as small polarons."}}, "run_times": {"this_property": ["r²SCAN+U single point with band energies, 5 runs (16 atoms, 216 k-points, spin-polarised): from 18 s (bands at 35 k-points) to 34 s (bands at 320 k-points) on 16 vCPUs (Intel Xeon), summing to 2.0 min.", "r²SCAN+U single point with band energies (16 atoms, 216 k-points, bands at 1 k-point, spin-polarised): 19 s on 4 vCPUs (Intel Xeon).", "BoltzTraP2, band interpolation and Boltzmann transport (16 atoms, 10 bands, 168 irreducible k-points): 7 s on 4 vCPUs (AMD EPYC).", "Together these used 34 vCPU-minutes."]}}